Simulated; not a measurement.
{"step": "Hf(NH2)Cp2Cl* + H* → Hf(NH2)Cp2* + HCl*", "abbreviations": {"Cp": "cyclopentadienyl, C5H5"}, "face": "HfN(100)", "about": "Part of a network of reactions for the thermal atomic layer deposition of HfN on itself. The slab was cut from the crystal at rev-vdW-DF2's lattice (a = 4.529 Å), and is 6.9 Å thick, with its lowest 50% of atoms held and Hf and N outermost. In rev-vdW-DF2 it had the lowest surface energy of 6 endings with the film's own formula, of 6 low-index faces that aren't polar, each in its smallest cell. In rev-vdW-DF2's tests of this slab with Cl, CO and an adatom, a finer k-mesh than the energies' moved an energy of adsorption by up to 0.02 eV (1.1%), a wider cell (where the site was the same) by 0.01 eV (0.6%), and more held layers by 0.07 eV (3.0%), where the percentages are of those energies' mean size. Its low work function can bring the program's warning of density in the vacuum, but 7.5 Å more vacuum moved the energies of NH₃, NH₂ and Br by at most 0.001 eV (0.1% of their binding). Vibrations are taken on a rigid slab, so by the reduced mass the stretch of a bond to one of its N, other than H's, can be a quarter or more too low.", "method": "Plane-wave PAW DFT in our DFT code. rev-vdW-DF2 made the structures and vibrations, from starts that learned potentials proposed, and r²SCAN+rVV10, optB88-vdW and RPBE are single points on those structures. optB88-vdW is close kin to rev-vdW-DF2, so their agreement shows little, and RPBE has no dispersion, so it binds large fragments too weakly. A star marks what is adsorbed. Each fragment is alone in its cell on a clean face, where a film that grows is crowded and rough. Energies are electronic, with no zero-point energy unless they say so. The slab is Hf60N60, with its lowest 60 atoms held, in a cell of 1.54 nm² by 27.5 Å, with a dipole correction. Its k-mesh is 2×2 shifted for structures and 3×3 shifted for energies, which are extrapolated from a Gaussian smearing of 0.2 eV. Each energy had a search for lower electronic states. rev-vdW-DF2's also tested for a magnet, and the other methods have spin only where it found one. Wavenumbers are with the slab held still, so by the reduced mass the stretch of a bond to one of its atoms is too low, by up to about half where that atom is much the lighter. Reactants and products are each at their lowest found, and apart, from runs that aren't among those timed here. Atoms count as bonded within 1.22 times the sum of their covalent radii plus 0.1 Å, and hollows of different stacking aren't told apart.", "search": "The learned potential PET-MAD began 36 scans and 80 guesses with the bonds half made, and refined the lowest, which it also tried at 24 other places. Another learned potential climbed from 32 copies of the lowest tops. A second search began from a low pose of Hf(NH2)Cp2Cl* that DFT had relaxed. DFT tried 1 of the lowest paths, and a lower one may exist. Moves between sites and conformers are taken to be faster than the step. One calculator jumped between all these structures, which is the likely cause of any warning on its trajectory's energy.", "known_errors": ["Against 15 barriers of small molecules on Ru, Rh, Ir and NiAl, derived from measurements (three are those of functionals that match molecular beams, one of them RPBE), the mean absolute error was 0.41 eV (46% of the mean size) in rev-vdW-DF2, 0.50 (55%) in r²SCAN+rVV10, 0.35 (39%) in optB88-vdW and 0.16 (18%) in RPBE. On average rev-vdW-DF2 put the 7 from the gas 0.56 eV (77%) too low, the 5 splittings on the surface 0.29 eV (31%) too low and the 3 recombinations 0.28 eV (22%) too high. In rev-vdW-DF2, 29 differences between them of over 0.2 eV (0.87 on average) were 58% off, and 86% had the right sign. So rev-vdW-DF2 missed our pass mark (0.2 eV and 25%, with differences under 50% off and 85% right in sign). RPBE met it. Trends between faces are barely tested. No measured case had a halogen, a precursor or a large ligand, or was on Mo or a silicide.", "In all 26 whole reactions that were checked against tabulated enthalpies (of metal halides, carbonyls and RuO₄), all four methods put the way from the gaseous precursor to the film too far uphill, by a mean 1.6 to 1.9 eV a molecule (47% to 57% of the mean size). Their spread doesn't show this error, and how it's shared among the steps is unknown.", "A random 162 steps were searched again on PET-MAD alone, about three times as hard and from another seed. In rev-vdW-DF2 its top was over 0.1 eV lower (about 14% of a typical barrier) in 24, and that much higher in 11. Only 10 of the lower ones were converged saddles that lead to the products, and those were at most 0.5 eV lower.", "As a test of the program alone, VASP made r²SCAN+rVV10 single points on the same structures for 1099 steps of smaller fragments without spin. Its barriers differed from our DFT code's by a mean 0.004 eV (0.6% of their mean size), and by at most 0.03."], "outcome": "On the lowest proposed path DFT couldn't converge this step's saddle, so the barrier is only an estimate, which may be too high or too low. The top is no stationary point: DFT relaxed it with its reacting coordinates held where PET-MAD's path was highest, and with springs on any other bond within the adsorbate that was about to part. ", "in_rev-vdW-DF2": {"apart": {"Hf(NH2)Cp2Cl*": "Hf to 4 Hf and 1 N; C to 1 Hf (×2); Cl to 1 Hf; N to 1 Hf", "H*": "H to 1 Hf", "Hf(NH2)Cp2*": "Hf to 4 Hf and 1 N; C to 1 Hf (×3); N to 1 Hf"}, "at_the_top": {"bonds_to_the_slab_Å": {"H13–Hf(s)": [2.32], "N23–Hf(s)": [2.31]}, "own_bonds_Å": {"Hf1–C2": 2.47, "Hf1–C4": 2.44, "C2–C4": 1.42, "Hf1–C6": 2.46, "C4–C6": 1.43, "Hf1–C8": 2.51, "C6–C8": 1.42, "Hf1–C10": 2.5, "C2–C10": 1.42, "C8–C10": 1.42, "Hf1–C12": 2.44, "Hf1–C14": 2.53, "C12–C14": 1.42, "Hf1–C16": 2.54, "C14–C16": 1.41, "Hf1–C18": 2.47, "C16–C18": 1.42, "Hf1–C20": 2.4, "C12–C20": 1.44, "C18–C20": 1.43, "Hf1–Cl22": 2.67, "Hf1–N23": 2.21, "Cl22–H26": 1.45}, "bader_charge_e": -0.56, "bader_charges_e": {"Hf1": 1.91, "C2": -0.16, "C4": -0.18, "C6": -0.17, "C8": -0.14, "C10": -0.16, "C12": -0.23, "C14": -0.12, "C16": -0.14, "C18": -0.16, "C20": -0.21, "Cl22": -0.47, "N23": -1.28}, "work_function_eV": {"clean": 2.87, "with_it": 2.82}, "d_band_centre_of_the_bonded_atoms_when_clean_eV": 1.44, "largest_move_of_a_slab_atom_Å": 0.16, "wavenumbers_cm-1": "89i 12i 39 42 53 58 63 91 102 116 130 141 179 249 269 276 289 304 307 315 328 422 454 535 591 596 599 607 722 739 770 773 782 786 823 826 827 828 833 849 850 878 879 949 971 993 1004 1009 1050 1050 1053 1069 1109 1117 1222 1236 1246 1333 1343 1355 1364 1402 1415 1423 1425 1448 2751 2976 3101 3107 3126 3130 3136 3140 3142 3154 3160 3334", "structure_Å": "Hf1 0.00 0.00 4.22; C2 -1.09 -0.99 6.19; H3 -1.68 -0.35 6.85; C4 0.30 -1.23 6.30; H5 0.96 -0.85 7.08; C6 0.66 -2.13 5.25; H7 1.66 -2.50 5.04; C8 -0.51 -2.44 4.51; H9 -0.58 -3.09 3.64; C10 -1.59 -1.72 5.08; H11 -2.62 -1.75 4.73; C12 -0.39 1.95 2.81; H13 0.32 1.81 1.98; C14 0.02 2.52 4.04; H15 0.96 3.05 4.22; C16 -0.95 2.21 5.02; H17 -0.91 2.50 6.07; C18 -1.99 1.46 4.39; H19 -2.89 1.11 4.87; C20 -1.64 1.27 3.02; H21 -2.22 0.73 2.27; Cl22 2.60 0.58 4.42; N23 0.77 -0.75 2.28; H24 0.95 -1.75 2.42; H25 1.76 -0.38 2.17; H26 3.20 0.27 3.14; Hf(s) -0.43 2.39 -0.14; Hf(s) 0.34 -0.74 0.02"}}, "notes": ["HCl* has no energy, as it relaxed to Cl* + H*.", "Whatever has over nine atoms other than H is in a wider cell than the rest. Each energy is taken against its own cell's clean slab."], "run_times": ["a search for a fragment's poses with the learned potential PET-MAD (145 atoms): 1,797 s on 16 vCPUs (Intel Xeon).", "a search for a step's saddles with the learned potential PET-MAD, 2 runs (146 atoms): 5,370 to 6,590 s each on 16 vCPUs (AMD EPYC).", "rev-vdW-DF2 search for a saddle and its ends in our DFT code, with the learned potential PET-MAD choosing the steps, 3 runs (146 atoms): 602 to 7,263 s each on 16 vCPUs (AMD EPYC, Intel Xeon).", "rev-vdW-DF2 relaxation of a slab in our DFT code (120 atoms): 125 s on 16 vCPUs (AMD EPYC).", "a run of our DFT code that needed more memory, 2 runs (120 to 146 atoms): 327 to 345 s each on 16 vCPUs (AMD EPYC).", "rev-vdW-DF2 single point on a slab in our DFT code, with a search for lower electronic states, 2 runs (120 to 146 atoms): 677 to 1,102 s each on 32 vCPUs (AMD EPYC, Intel Xeon).", "r²SCAN+rVV10 single point on a slab in our DFT code, with a search for lower electronic states, 2 runs (120 to 146 atoms): 534 to 994 s each on 16 vCPUs (AMD EPYC, Intel Xeon).", "optB88-vdW single point on a slab in our DFT code, with a search for lower electronic states, 2 runs (120 to 146 atoms): 237 to 323 s each on 16 vCPUs (Intel Xeon).", "RPBE single point on a slab in our DFT code, with a search for lower electronic states, 2 runs (120 to 146 atoms): 166 to 226 s each on 16 vCPUs (AMD EPYC, Intel Xeon).", "rev-vdW-DF2 single point on a slab in our DFT code, with a search for lower electronic states (120 atoms): 122 s on 16 vCPUs (AMD EPYC).", "searches for saddles and their ends with a learned potential, and not DFT (146 atoms): 59 s on one shared H100.", "rev-vdW-DF2 relaxation of a held top in our DFT code, with the learned potential PET-MAD choosing the steps (146 atoms): 523 s on 16 vCPUs (Intel Xeon).", "rev-vdW-DF2 force constants of an adsorbate by finite differences in our DFT code, 5 runs (146 atoms): 1,221 to 2,168 s each on 16 vCPUs (AMD EPYC, Intel Xeon)."]}